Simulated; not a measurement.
{"formula": "Cs2PaUSe6", "space_group": "Fm-3m", "property": "refractive index and optical absorption", "method": {"name": "r²SCAN+rVV10 by independent particles, moved to HSE06's gap, without excitons, local fields, phonons or spin–orbit coupling", "program": "dft", "known_error": "We have no test on magnets, and in our tests on 54 other crystals with direct gaps over 1.2 eV, it missed the refractive index measured below the gap by 3% on average."}, "notes": ["Spin–orbit coupling, which is left out, splits a partly filled f shell, and may change the gap and this spectrum markedly.", "The onsets share the error of HSE06's gap. We have no test on such magnets, and in our tests on four magnetic dioxides of actinides HSE06 missed the measured gap by 0.3 eV on average.", "The remaining notes are on the crystal's structure and ground state.", "Few compounds of Pa have been made, so a missing competing phase is likelier than usual.", "A partly filled 5f shell has several states in r²SCAN, and a calculation can end in one that is up to 0.1 eV per atom above the lowest, with another gap and another ranking of the magnetic orders.", "The ground state's moments on uranium are the spins alone, without the orbital moments that spin–orbit coupling brings. The real moments on uranium, and their order, may be quite different, or they may vanish.", "r²SCAN puts the filled 5f levels of uranium too high and the empty ones too low, so the real gap may be much wider than r²SCAN's.", "With spin–orbit coupling a gap in r²SCAN+rVV10 is usually too narrow, so it needn't be nearer the real one than the gap without.", "r²SCAN+rVV10 can choose the wrong magnetic order, or give one to a crystal that really has none."], "caution": "Some of these results are doubtful; see the notes after them.", "structure": {"cell": {"a": 10.948}, "sites": [["Cs", "8c", 0.25, 0.25, 0.25], ["Pa", "4a", 0, 0, 0], ["U", "4b", 0.5, 0.5, 0.5], ["Se", "24e", 0.2508, 0, 0]], "relaxed_in": "r²SCAN+rVV10", "starting_structure": "a calculated one from the Alexandria database"}, "values": {"refractive_index_at_long_wavelengths": 3.05, "electronic_permittivity": 9.29, "refractive_index_at_589_nm": 2.62, "abbe_number": null, "onset_of_direct_absorption_at_1_per_μm_eV": 1.06, "onset_above_band_gap_eV": 0.04, "onset_of_direct_absorption_at_10_per_μm_eV": 1.19, "direct_absorption_at_589_nm_per_μm": 24, "efficiency_of_an_ideal_solar_cell_0.5_μm_thick_by_direct_absorption_percent": 30.8}, "ground_state": {"method": "r²SCAN+rVV10", "program": "dft", "energy_above_hull_meV_per_atom": 1, "magnetic_order": "antiferromagnetic"}, "notes_on_the_results": {"notes": ["Every transition is moved up by 0.47 eV, which makes the least direct gap 1.03 eV, as in HSE06. That is also its band gap.", "The transition across r²SCAN+rVV10's least direct gap is weak: its Kane energy 2|p|²/m is 0.45 eV, as a mean over polarisations. That is summed over the 3 transitions within about 0.03 eV of the lowest. The first transition at that point whose mean Kane energy is 1 eV or more lies 0.09 eV higher.", "The polarisations' onsets lie close together: their spread, from where one reaches 1 per μm to where all do, is 0.08 eV.", "Up to 8 eV, the mean ε₂, smoothed by 0.1 eV, has 6 peaks, of which the lowest in energy and the most prominent are 6.8 at 1.3 eV, 7.2 at 1.7 eV, 8.0 at 3.8 eV and 6.0 at 7.3 eV.", "Light of 589 nm lies above the direct gap, so the index there is the real part of a complex one, which we haven't tested and which can change fast with the wavelength. The mean index doesn't rise from 656 nm to 486, where it is 2.80 and 2.51, so it has no Abbe number.", "Sunlight (AM1.5G) offers 46.7 mA/cm² above the band gap of 1.03 eV, of which a film 500 nm thick on a mirror, with no reflection at its front, absorbs 45.5. With only the radiative loss of a perfect absorber with that gap, a film's efficiency would be 30.8%.", "In a magnet one shift for all transitions is crude, and those within an ion's own shell, which colour many such crystals, are missing. Its magnetic order, with its orbitals, has less symmetry than the given structure, and so adds to any difference between polarisations. Domains, or warmth, would average that part out. With Pa and uranium, spin–orbit coupling could lower the edge by anything from almost nothing to about 1.2 eV, and no value from this spectrum is corrected for that. If p, d or f levels of Pa and uranium form a band edge, spin–orbit coupling mixes them, which can brighten a weak or forbidden transition, though not one that parity forbids. r²SCAN+rVV10 misplaces the f levels of Pa and uranium, so the transitions from or to them are unreliable.", "The order of its spins splits polarisations that the given structure makes alike, so the spread of the onsets is unsure, and the birefringence may owe something to that order.", "The remaining notes are on the crystal's structure and ground state.", "The ground state's band edges weren't searched for again with spin–orbit coupling, so its gap with that may be too wide."]}, "run_times": {"this_property": ["HSE06 single point with band energies, 2 runs (20 atoms, 16 k-points, bands at 3 k-points, spin-polarised): 5.4 to 12 min each on 32 vCPUs (Intel Xeon).", "PBEsol+U single point, 2 runs (20 atoms, 4 k-points, spin-polarised): 47 to 58 s each on 4 vCPUs (Intel Xeon).", "PBEsol+U search for the lowest filling of the orbitals (20 atoms, 4 k-points, spin-polarised, light settings): 3.0 min on 4 vCPUs (Intel Xeon).", "r²SCAN+rVV10 single point with independent-particle optics, 2 runs (20 atoms, 64 k-points, spin-polarised): 55 s (1 k-point for the optics, 81 empty bands) and 49 min (161 empty bands, k·p interpolation between the k-points) on 16 vCPUs.", "Together these used 23 vCPU-hours."]}}